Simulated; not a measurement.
{"formula": "Sr2Al2O5", "space_group": "Ima2", "property": "point defect", "of": {"defect": "O vacancy", "site": ["O", "8c", 0.0072, 0.7478, 0.2474]}, "method": {"name": "HSE06 supercell at one k-point, with the atoms held where r²SCAN left them after a search in PBEsol, and corrected for its size", "program": "VASP 6.6.1, with our DFT code for the band gap and the permittivities, and pydefect 0.10.1 for the correction", "known_error": "Seven anion vacancies' levels were 0.5 eV from measured ones on average."}, "notes": ["The remaining notes are on the crystal's structure and ground state.", "The gap in r²SCAN is typically 20 to 30% too narrow, by our tests."], "caution": "Some of these results are doubtful; see the notes after them.", "values": {"host_band_gap_eV": 4.57, "stable_charges": [2, 1, 0], "further_charges_may_be_stable": true, "transition_levels": [{"charges": "+2/+1", "above_valence_band_eV": 3.04, "below_conduction_band_eV": 1.53}, {"charges": "+1/0", "above_valence_band_eV": 3.68, "below_conduction_band_eV": 0.89}]}, "structure": {"cell": {"a": 14.867, "b": 5.547, "c": 5.423}, "sites": [["Sr", "8c", 0.1116, 0.0122, 0], ["Al", "4a", 0, 0, 0.4963], ["Al", "4b", 0.25, 0.572, 0.0237], ["O", "4b", 0.25, 0.6739, 0.33], ["O", "8c", 0.0072, 0.7478, 0.2474], ["O", "8c", 0.1414, 0.0489, 0.4858]], "relaxed_in": "r²SCAN", "starting_structure": "a calculated one from the Alexandria database"}, "ground_state": {"method": "r²SCAN", "program": "our DFT code", "energy_above_hull_meV_per_atom": 52, "magnetic_order": "none"}, "notes_on_the_results": {"notes": ["Charges from +2 to 0 were calculated, in a supercell of 90 atoms whose images lie 11.4 Å apart. There, at one mean-value k-point, away from Γ, VASP relaxed eight defect structures with PBEsol, and then, with r²SCAN, the best at each charge that the defect held. A relaxation stops, often at its first step in the second functional, once it is predicted to gain under 4 meV more in the first or 8 meV in the second, and that gain is counted. One that runs out of steps may have up to 50 meV left. The size correction (after Kumagai and Oba) uses a static permittivity of 11 to 21 by axis. Of three sites it is on the one that is lowest at a charge of +2, by 1.34 and 2.33 eV in PBEsol. Its other charges were started only there, and on another site its levels may differ.", "VASP then ran HSE06 on three of the defect's structures and on the perfect cell, with the atoms held. Those are the states that were stable in r²SCAN or might become so, and the hybrid hasn't tested any other charge. The valence-band top is the perfect cell's highest level, moved by r²SCAN's step from its k-point to the true top, and the gap of 4.6 eV is HSE06's by our DFT code.", "As the Fermi level rises through the gap, the defect's charge goes from +2 to +1, then 0. (+2/+1) lies 3.04 eV above the valence-band top and 1.53 eV below the conduction-band bottom. (+1/0) lies 3.68 eV above the valence-band top and 0.89 eV below the conduction-band bottom. No negative state was found to be stable in the gap.", "Counting from the valence-band top, the study from r²SCAN's energies, in the same gap, has (+2/+1) at 3.05 eV; (+1/0) at 3.77 eV.", "At a charge of +2, its 2 nearest Al (at first 1.94 Å away) move about 0.3 Å outwards. At a charge of +1, with one unpaired electron, its 2 nearest Al (at first 1.94 Å away) move about 0.2 Å outwards. At a charge of 0, its 2 nearest Al (at first 1.94 Å away) move about 0.1 Å outwards.", "No run was made at a negative charge, since the search stops where PBEsol shows no level of the defect's own for more electrons, so such a state isn't ruled out.", "HSE06 often makes so wide a gap too narrow, by a few tenths of an eV or, in the widest, by over 2 eV, so levels may lie further from one edge or both than is given, and one just inside the true gap may be missed."]}, "run_times": {"this_property": ["Our DFT code, r²SCAN single point (18 atoms, 36 k-points): 7 s on 4 vCPUs (AMD EPYC 9R45).", "Our DFT code, HSE06 single point (18 atoms, 32 k-points): 43 s on 16 vCPUs (Intel Xeon).", "Our DFT code, r²SCAN single point with band energies (18 atoms, 128 k-points, bands at 4 k-points): 37 s on 4 vCPUs (Intel Xeon Platinum 8259CL).", "Our DFT code, r²SCAN DFPT Γ-point phonons, permittivity and Born charges with their ground state (18 atoms, 36 k-points, further k-points of its own for the field's response): 77 s on 4 vCPUs (AMD EPYC).", "pydefect, finite-size charge corrections, 9 runs: 2 to 4 s each on 4 vCPUs (AMD EPYC), summing to 24 s.", "Its runs, timed or not, include those on the perfect crystal, and the semilocal search for the defect's structures."]}}